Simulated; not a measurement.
{"formula": "Au4SnSb", "space_group": "F-43m", "property": "relaxed structure and formation energy", "method": {"name": "r²SCAN", "program": "dft", "known_error": "On alloys and other crystals with few anions or none in our tests, it missed measured formation enthalpies by 0.05 eV per atom and volumes by 1.5% on average. Its competing phases and elements may have used any of our builds. Put on one zero, their energies agreed within 0.13 meV per atom in nine of ten, but about one magnetic run in fifty ended in another state."}, "notes": ["A learned potential took the relaxation's first steps, and DFT finished it. No distortion of lower symmetry was looked for, except any that an order of spins or orbitals brings, so the crystal may be unstable against one.", "The values with spin–orbit coupling rest on a further run, with no atom moved. All the others leave it out.", "The hull is built from a list of measured and predicted phases of these elements, in the same method. Most of those were relaxed by a learned potential and then loosely by DFT, which in a few left the potential's cell as it was.", "In our tests the cohesive energies of 22 transition metals missed by 0.4 eV per atom on average, and a compound carries its elements' errors in proportion.", "The states at the Fermi level are averaged over about 0.1 eV.", "The formation energy is relative to fcc Au, grey Sn and rhombohedral Sb.", "r²SCAN puts grey tin, the reference for Sn, about 0.1 eV per atom too far below white tin, the metal (against the real difference in Mehl et al., arXiv:2010.07168). So a metal's formation energy can be about 0.1 eV too high for each Sn atom, as our fit to measured intermetallics also finds, with a wide scatter. That changes its energy above the hull only where elemental Sn is a competing phase."], "values": {"formation_energy_eV_per_atom": 0.09, "energy_above_hull_meV_per_atom": 148, "cohesive_energy_eV_per_atom": 3.16, "band_gap_eV": 0.0, "states_at_fermi_level_per_eV_per_atom": 0.29, "unenhanced_sommerfeld_coefficient_mJ_per_K2_per_mol_of_atoms": 0.68, "density_g_per_cm3": 13.64, "volume_Å3_per_atom": 20.86, "magnetic_order": "none", "formation_energy_with_spin_orbit_eV_per_atom": 0.099, "band_gap_with_spin_orbit_eV": 0.0, "states_at_fermi_level_with_spin_orbit_per_eV_per_atom": 0.3, "dimensions_of_bonding": 3, "is_polar": false, "nearest_neighbours_Å": {"Au–Au": 2.81, "Au–Sb": 3.29, "Au–Sn": 3.29}, "neighbours": {"Au": "6 Au at 2.81 Å, 3 Sb at 3.29 Å and 3 Sn at 3.29 Å [icosahedron]", "Sn": "12 Au at 3.29 Å and 4 Sb at 3.44 Å", "Sb": "12 Au at 3.29 Å and 4 Sn at 3.44 Å"}, "lowest_mixture_of_other_formulas": [{"formula": "Au", "share_of_atoms": 0.417}, {"formula": "AuSn", "space_group": "P6_3/mmc", "share_of_atoms": 0.333, "formation_energy_eV_per_atom": -0.13, "structure_is_from": "the Materials Project"}, {"formula": "AuSb2", "space_group": "Pa-3", "share_of_atoms": 0.25, "formation_energy_eV_per_atom": -0.059, "structure_is_from": "the Materials Project"}], "energy_above_that_mixture_meV_per_atom": 148}, "structure": {"cell": {"a": 7.94}, "sites": [["Au", "16e", 0.625, 0.625, 0.625], ["Sn", "4a", 0, 0, 0], ["Sb", "4c", 0.25, 0.25, 0.25]], "relaxed_in": "r²SCAN", "before_relaxation": {"source": "a calculated one from the Alexandria database", "space_group": "F-43m", "cell": {"a": 8.008}, "sites": [["Au", "16e", 0.6249, 0.6249, 0.6249], ["Sn", "4a", 0, 0, 0], ["Sb", "4c", 0.25, 0.25, 0.25]]}}, "notes_on_the_results": {"notes": ["Another structure of this formula, one from Alexandria in space group P1, lies 99 meV per atom below the crystal. That structure has a formation energy of −0.009 eV per atom and 22.3 Å³ per atom, and is listed with 6 atoms in its primitive cell. On its own mesh of k-points, that structure's gap is zero in r²SCAN.", "No lower state came from starting with parallel or opposed spins."]}, "run_times": {"relaxation_and_ground_state": ["The learned potential PET-MAD, first guess at the structure, which DFT may not use (6 atoms): 12 s on 4 vCPUs (AMD EPYC).", "r²SCAN single point, 8 runs: from 9 s (6 atoms, 7×7×7 k-mesh, light settings) to 58 s (12 atoms, 216 k-points, spin-polarised, light settings) on 4 vCPUs (Intel Xeon), summing to 2.4 min.", "r²SCAN single point (12 atoms, 256 k-points, spin-polarised, light settings): 17 s on 16 vCPUs (Intel Xeon).", "r²SCAN relaxation, 2 runs (6 atoms, 4 steps): 21 s (7×7×7 k-mesh) and 22 s (9×9×9 k-mesh) on 4 vCPUs (Intel Xeon).", "r²SCAN single point with band energies (6 atoms, 7×7×7 k-mesh, bands at 72 k-points): 20 s on 4 vCPUs (Intel Xeon).", "r²SCAN single point with density of states (6 atoms, 5×5×5 k-mesh, 10×10×10 k-mesh for the density of states): 13 s on 4 vCPUs (Intel Xeon).", "r²SCAN+SOC single point with density of states (6 atoms, 5×5×5 k-mesh, 10×10×10 k-mesh for the density of states): 14 s on 16 vCPUs (Intel Xeon).", "Together these used 24 vCPU-minutes."]}}